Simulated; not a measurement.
{"formula": "Sr2ZrNbO6", "space_group": "P4/mmm", "property": "plasma frequency and Fermi velocity", "method": {"name": "r²SCAN", "program": "The DFT code and BoltzTraP2 26.3.1", "known_error": "In our tests on 28 metals, its plasma frequencies missed the measured ones by 13% in the median and were mostly too high, most of all in the magnets Fe and FeSn, at 1.7 and 2.6 times the measured."}, "notes": ["BoltzTraP2 interpolated the bands from 198 irreducible k-points. The sums over the Fermi surface are at 300 K, without spin–orbit coupling. The plasma frequency is Drude's, unscreened. All electrons are taken to have one mean free path λ, which isn't calculated. Correlations that make electrons heavier are left out.", "These are the figures of the magnetic order that is given, and can change much with that order.", "The remaining notes are on the crystal's structure and ground state.", "Without a U, r²SCAN can turn an insulating oxide or halide with moments into a metal.", "r²SCAN can give a metal moments that are too large, or that the real one lacks, and can choose the wrong order."], "values": {"plasma_frequency_eV": 2.68, "rms_fermi_velocity_1e5_m_per_s": 5.36, "resistivity_times_mean_free_path_1e-16_ohm_m2": 37.6, "lowest_plasma_frequency_eV": 0.29, "highest_plasma_frequency_eV": 3.27, "resistivity_times_mean_free_path_along_best_axis_1e-16_ohm_m2": 25.2, "resistivity_times_mean_free_path_along_worst_axis_1e-16_ohm_m2": null}, "structure": {"cell": {"a": 4.092, "c": 8.201}, "sites": [["Sr", "2g", 0, 0, 0.2533], ["Zr", "1c", 0.5, 0.5, 0], ["Nb", "1d", 0.5, 0.5, 0.5], ["O", "2e", 0, 0.5, 0.5], ["O", "2f", 0, 0.5, 0], ["O", "2h", 0.5, 0.5, 0.2546]], "relaxed_in": "r²SCAN", "starting_structure": "a calculated one from the Alexandria database"}, "ground_state": {"method": "r²SCAN", "program": "dft", "energy_above_hull_meV_per_atom": 47, "magnetic_order": "antiferromagnetic"}, "notes_on_the_results": {"notes": ["The plasma frequency is 3.27 eV in the ab plane and 0.29 along c, with a root mean square of 2.68. On their own k-mesh, these sums have 0.13 states per eV and atom at the Fermi level.", "The resistivity times λ is 25.2 × 10⁻¹⁶ Ω m² in the ab plane and 2300 along c, with a harmonic mean of 37.6. A product of over 999 isn't given as a value, since it is only rough, and the k-mesh's noise can make it far too low."]}, "run_times": {"this_property": ["r²SCAN single point with band energies, 5 runs (20 atoms, 324 k-points, spin-polarised): from 29 s (bands at 40 k-points) to 64 s (bands at 320 k-points) on 16 vCPUs, summing to 3.9 min.", "BoltzTraP2, band interpolation and Boltzmann transport, 3 runs (20 atoms, 12 bands): from 4 s (40 irreducible k-points) to 4 s (198 irreducible k-points) on 4 vCPUs (Intel Xeon), summing to 12 s.", "Together these used 63 vCPU-minutes."]}}